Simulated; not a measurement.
{"formula": "Hf5Ru4Al", "space_group": "P4/mmm", "property": "orbital make-up of the electronic states", "method": {"name": "r²SCAN, with Löwdin's projections of the states", "program": "our DFT code", "known_error": "In our tests on 61 crystals, our DFT code and VASP agreed within 0.05 eV on a centre and 1 point on a share nine times in ten, but another choice of orbitals often changes a share by 10 to 60% of itself, and typically moves a centre by 0.1 eV, or by 0.3 for an early metal's d and 0.7 for a metal's p."}, "notes": ["Our DFT code projects the states on free atoms' orbitals, made orthogonal by Löwdin's method, and our own script averages over energy, so counts and shares are approximate.", "A shell's centre is the mean energy of the middle 80% of its filled states, over all its element's atoms, and its marks are the means around their 10% and 90% points. Its count includes its share of the bonds, so a formally empty shell has one too.", "Energies are from the Fermi level, and states are counted down to −12 eV, or −17 for Hf 5d and Al 3p. A shell may have gaps between its marks, so its centre is a mean and needn't be a level. Weight in a distant band can pull a mark far out, and the centre too.", "Densities of states are of both spins, and are converged to about 5%, except beside narrow peaks and in dips. Those at the Fermi level are averaged over about 0.1 eV, so beside a steep edge they take in its tail.", "The rest of the states lies in shells that aren't named, such as most elements' outer s, or in no orbital, as between the atoms. Most metals' empty p shells aren't projected on, so their neighbours' counts and shares take in part of that weight.", "These states are calculated without spin–orbit coupling, which would split Hf 5d."], "values": {"filled_shells": {"Hf 5d": {"electrons_per_atom": 2.9, "centre_eV": -3.2, "lower_mark_eV": -5.1, "upper_mark_eV": -1.1}, "Ru 4d": {"electrons_per_atom": 7.4, "centre_eV": -3.16, "lower_mark_eV": -4.7, "upper_mark_eV": -1.8}, "Al 3p": {"electrons_per_atom": 2.3, "centre_eV": -3.54, "lower_mark_eV": -6.9, "upper_mark_eV": -1.5}}, "states_at_the_fermi_level_per_eV_per_atom": 0.48, "mean_states_per_eV_per_atom_in_ranges_from_the_fermi_level": {"−1.5 to 0 eV": 0.28, "−0.3 to 0 eV": 0.28, "0 to 0.3 eV": 0.69, "0 to 1.5 eV": 0.99}, "shares_at_the_fermi_level_percent": {"Hf 5d": 47, "Ru 4d": 43, "Al 3p": 2, "the rest": 8}, "states_at_the_fermi_level_per_eV_per_atom_of_its_element": {"Hf 5d": 0.45, "Ru 4d": 0.52, "Al 3p": 0.085}}, "structure": {"cell": {"a": 3.248, "c": 16.287}, "sites": [["Hf", "1a", 0, 0, 0], ["Hf", "2g", 0, 0, 0.1967], ["Hf", "2g", 0, 0, 0.3921], ["Ru", "2h", 0.5, 0.5, 0.0988], ["Ru", "2h", 0.5, 0.5, 0.2973], ["Al", "1d", 0.5, 0.5, 0.5]], "relaxed_in": "r²SCAN", "starting_structure": "a calculated one from the Alexandria database"}, "ground_state": {"method": "r²SCAN", "program": "our DFT code", "energy_above_hull_meV_per_atom": 63, "magnetic_order": "none"}, "notes_on_the_results": {"notes": ["Within 1.5 eV of the Fermi level the density of states, per eV and atom and averaged over about 0.1 eV, is highest (1.17) at +1.35 eV. Within 1.5 eV of the Fermi level it is lowest (0.15) at −0.40 eV."]}, "run_times": {"this_property": ["Our DFT code, r²SCAN single point with density of states (10 atoms, 363 k-points, 1,600-point k-mesh for the density of states): 21 s on 16 vCPUs (AMD EPYC)."]}}